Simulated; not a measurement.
{"formula": "Rb2Hg2SnTe4", "space_group": "C2/m", "property": "point defect", "of": {"defect": "Sn on Hg's site"}, "method": {"name": "HSE06 supercell at one k-point, with the atoms held where r²SCAN+rVV10 left them after a search in PBEsol, and corrected for its size", "program": "VASP 6.6.1, with our DFT code for the band gap and the permittivities, and pydefect 0.10.1 for the correction"}, "notes": ["Charges from +2 to 0 were calculated, in a supercell of 54 atoms whose images lie 12.1 Å apart. There, at one mean-value k-point, away from Γ, VASP relaxed eleven defect structures with PBEsol, and then, with r²SCAN+rVV10, the best at each charge that the defect held. A relaxation stops, often at its first step in the second functional, once it is predicted to gain under 4 meV more in the first or 8 meV in the second, and that gain is counted. One that runs out of steps may have up to 50 meV left. The size correction (after Kumagai and Oba) uses a static permittivity of 11 to 76 by axis.", "VASP then ran HSE06 on three of the defect's structures and on the perfect cell, with the atoms held. Those are the states that were stable in r²SCAN or might become so, and the hybrid hasn't tested any other charge. The valence-band top is the perfect cell's highest level, moved by r²SCAN's step from its k-point to the true top, and the gap of 0.7 eV is HSE06's by our DFT code. These values leave out spin–orbit coupling, which hardly changes the ground state's gap.", "Only the nearest neighbours are listed, so longer bonds may be left out."], "caution": "Some of these results are doubtful; see the notes after them.", "structure": {"cell": {"a": 17.044, "b": 4.646, "c": 8.559, "beta": 109.46}, "sites": [["Rb", "4i", 0.1297, 0, 0.5712], ["Hg", "4i", 0.334, 0, 0.0225], ["Sn", "2a", 0, 0, 0], ["Te", "4i", 0.2006, 0, 0.1894], ["Te", "4i", 0.4922, 0, 0.2533]], "relaxed_in": "r²SCAN+rVV10", "starting_structure": "a calculated one from the Alexandria database"}, "values": {"host_band_gap_eV": 0.75, "stable_charges": [2, 0], "further_charges_may_be_stable": true, "transition_levels": [{"charges": "+2/0", "above_valence_band_eV": 0.25, "below_conduction_band_eV": 0.5}]}, "ground_state": {"method": "r²SCAN+rVV10", "program": "our DFT code", "energy_above_hull_meV_per_atom": 28, "magnetic_order": "none"}, "notes_on_the_results": {"notes": ["As the Fermi level rises through the gap, the defect's charge goes from +2 to 0. (+2/0) lies 0.25 eV above the valence-band top and 0.50 eV below the conduction-band bottom. It takes more than one electron at once, but there the charge +1 lies 0.05 eV higher, so near that a negative U isn't shown. No negative state was found to be stable in the gap.", "Counting from the valence-band top, the study from r²SCAN+rVV10's energies, in the same gap, has (+2/0) at 0.18 eV.", "At a charge of +2, it has 4 Te at 2.72 to 2.84 Å, where Hg had 4 Te at 2.76 to 3.06 Å. At a charge of 0, it has 4 Te at 2.84 to 3.16 Å, where Hg had 4 Te at 2.76 to 3.06 Å, and lies 0.6 Å off the site.", "No run was made at a negative charge, since the search stops where PBEsol shows no level of the defect's own for more electrons, so such a state isn't ruled out. That near the valence-band top, and at so high a charge, (+2/0) may not lie in the gap at all, given the error of the correction for the cell's size. Not every starting structure settled in the search for a distortion that traps an electron at a charge of +2, so a lower state at a charge of +1 may have been missed.", "The remaining notes are on the crystal's structure and ground state.", "In r²SCAN+rVV10, a gap as narrow as this crystal's is often half the real one, or less."], "on_the_method": {"known_error": "This sort of defect wasn't checked systematically, but donors' levels deeper than 0.1 eV were 0.3 eV from measured ones on average, and anion vacancies' 0.5 eV."}}, "run_times": {"this_property": ["Our DFT code, r²SCAN single point, 2 runs (9 atoms): 14 s (36 k-points) and 34 s (135 k-points) on 4 vCPUs (Intel Xeon).", "Our DFT code, r²SCAN single point with band energies, 2 runs (9 atoms, 80 k-points): 13 s (bands at 63 k-points) and 17 s (bands at 142 k-points) on 16 vCPUs (Intel Xeon).", "Our DFT code, r²SCAN single point with band energies, 2 runs (9 atoms, 80 k-points): 36 s (bands at 4 k-points) and 46 s (bands at 30 k-points) on 4 vCPUs (Intel Xeon).", "Our DFT code, HSE06 single point with band energies (9 atoms, 72 k-points, bands at 7 k-points): 3.4 min on 32 vCPUs (Intel Xeon).", "Our DFT code, r²SCAN DFPT Γ-point phonons, permittivity and Born charges with their ground state (9 atoms, 80 k-points, 640-point k-mesh for the density and further k-points of its own for the field's response): 5.3 min on 16 vCPUs (Intel Xeon).", "Our DFT code, r²SCAN DFPT Γ-point phonons with their ground state (9 atoms, 288 k-points): 3.2 min on 16 vCPUs (Intel Xeon).", "pydefect, finite-size charge corrections, 10 runs: 2 to 3 s each on 4 vCPUs (AMD EPYC), summing to 23 s.", "Its runs, timed or not, include those on the perfect crystal, and the semilocal search for the defect's structures."]}}